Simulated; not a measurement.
{"step": "SiI3N(C(CH3)(NCH(CH3)2))(CH(CH3)2)* → iPr-amd* + SiI3*", "abbreviations": {"iPr-amd": "N,N'-diisopropylacetamidinate, C8H17N2"}, "face": "CoSi₂(110)", "about": "Part of a network of reactions for the thermal atomic layer deposition of CoSi2 on itself. The slab was cut from the crystal at rev-vdW-DF2's lattice (a = 5.349 Å), and is 7.6 Å thick, with its lowest 60% of atoms held and Co and Si outermost. In rev-vdW-DF2 its surface energy is 16% above that of the lowest face that was tried, (111), at chemical potentials midway between those of the film's equilibria with its two neighbouring solids. In rev-vdW-DF2's tests of this slab with Cl, CO and an adatom, a finer k-mesh than the energies' moved an energy of adsorption by up to 0.03 eV (1.8%), a wider cell (where the site was the same) by 0.02 eV (1.3%), and more held layers by 0.03 eV (1.8%), where the percentages are of those energies' mean size.", "method": "Plane-wave PAW DFT in our DFT code. rev-vdW-DF2 made the structures and vibrations, from starts that learned potentials proposed, and r²SCAN+rVV10, optB88-vdW and RPBE are single points on those structures. optB88-vdW is close kin to rev-vdW-DF2, so their agreement shows little, and RPBE has no dispersion, so it binds large fragments too weakly. A star marks what is adsorbed. Each fragment is alone in its cell on a clean face, where a film that grows is crowded and rough. Energies are electronic, with no zero-point energy unless they say so. The slab is Co40Si80, with its lowest 72 atoms held, in a cell of 1.62 nm² by 27.5 Å, with a dipole correction. Its k-mesh is 2×2 shifted for structures and 2×2 shifted for energies, which are extrapolated from a Gaussian smearing of 0.2 eV. Each energy had a search for lower electronic states. rev-vdW-DF2's also tested for a magnet, and the other methods have spin only where it found one. Wavenumbers are with the slab held still, so by the reduced mass the stretch of a bond to one of its atoms is too low, by up to about half where that atom is much the lighter. Reactants and products are each at their lowest found, and apart, from runs that aren't among those timed here. For a metal complex that any cycle doses, a whole silane, H2, O2, O3 and N2O, that is only among the forms in which it lands from the gas. Free molecules and solids were relaxed in rev-vdW-DF2 too, in cells and meshes of their own, and each method has one cutoff for them and the slab. Atoms count as bonded within 1.22 times the sum of their covalent radii plus 0.1 Å, and hollows of different stacking aren't told apart.", "search": "The learned potential PET-MAD began 36 scans and 80 guesses with the bonds half made, and refined the lowest, which it also tried at 24 other places. Another learned potential climbed from 32 copies of the lowest tops. DFT tried 3 of the lowest paths, and a lower one may exist. Moves between sites and conformers are taken to be faster than the step. One calculator jumped between all these structures, which is the likely cause of any warning on its trajectory's energy.", "known_errors": ["Against 15 barriers of small molecules on Ru, Rh, Ir and NiAl, derived from measurements (three are those of functionals that match molecular beams, one of them RPBE), the mean absolute error was 0.41 eV (46% of the mean size) in rev-vdW-DF2, 0.50 (55%) in r²SCAN+rVV10, 0.35 (39%) in optB88-vdW and 0.16 (18%) in RPBE. On average rev-vdW-DF2 put the 7 from the gas 0.56 eV (77%) too low, the 5 splittings on the surface 0.29 eV (31%) too low and the 3 recombinations 0.28 eV (22%) too high. In rev-vdW-DF2, 29 differences between them of over 0.2 eV (0.87 on average) were 58% off, and 86% had the right sign. So rev-vdW-DF2 missed our pass mark (0.2 eV and 25%, with differences under 50% off and 85% right in sign). RPBE met it. Trends between faces are barely tested. No measured case had a halogen, a precursor or a large ligand, or was on Mo or a silicide.", "A random 162 steps were searched again on PET-MAD alone, about three times as hard and from another seed. In rev-vdW-DF2 its top was over 0.1 eV lower (about 14% of a typical barrier) in 24, and that much higher in 11. Only 10 of the lower ones were converged saddles that lead to the products, and those were at most 0.5 eV lower.", "As a test of the program alone, VASP made r²SCAN+rVV10 single points on the same structures for 1099 steps of smaller fragments without spin. Its barriers differed from our DFT code's by a mean 0.004 eV (0.6% of their mean size), and by at most 0.03."], "outcome": "The top is a saddle that was converged on DFT's forces, with a negative curvature along its mode. DFT relaxations from its two sides gave the structures before and after it. Those could stop at 0.05 eV/Å, so either may be a shelf and no true minimum.", "top_above_the_reactants_eV": {"r²SCAN+rVV10": 1.29, "optB88-vdW": 1.3, "RPBE": 1.44}, "top_above_the_free_molecule_eV": {"r²SCAN+rVV10": 0.34, "optB88-vdW": 0.2, "RPBE": 2.34, "signs": "agree"}, "reaction_energy_eV": {"rev-vdW-DF2": -2.08, "r²SCAN+rVV10": -2.31, "optB88-vdW": -1.9, "RPBE": -1.5, "range": "0.81 eV, 42% of their mean size (0.41 eV without RPBE)", "signs": "agree"}, "rates": {"about": "By transition-state theory, at kT/h over the highest in free energy of the top and the two sides, with no tunnelling, diffusion or count of equivalent paths. Where two fragments meet, a constant is per site, and is to be multiplied by both coverages. The adsorbate's atoms vibrate harmonically on a rigid slab, with imaginary modes and those under 50 cm⁻¹ raised to that, which understates the entropy of what is loosely bound.", "°C": [200, 300, 400], "forward": {"rev-vdW-DF2_zero_point_change_to_the_top_eV": -0.08, "rev-vdW-DF2_prefactor_over_the_top_at_300_°C_per_s": "2.8e+12", "log10_rate_constant_per_s": {"rev-vdW-DF2": [0.1, 2.3, 3.8], "r²SCAN+rVV10": [-0.5, 1.8, 3.4], "optB88-vdW": [-0.6, 1.7, 3.3], "RPBE": [-2.1, 0.5, 2.3], "range": [2.2, 1.8, 1.5], "range_without_RPBE": [0.7, 0.6, 0.5]}}, "backward": {"rev-vdW-DF2_zero_point_change_to_the_top_eV": -0.1, "rev-vdW-DF2_prefactor_over_the_top_at_300_°C_per_s": "3.6e+12", "log10_rate_constant_per_s": {"rev-vdW-DF2": [-21.7, -15.7, -11.5], "r²SCAN+rVV10": [-24.8, -18.2, -13.6], "optB88-vdW": [-20.5, -14.7, -10.6], "RPBE": [-17.7, -12.4, -8.7], "range": [7.1, 5.8, 4.9], "range_without_RPBE": [4.3, 3.5, 3.0]}}, "from_the_gas": {"about": "Of an ideal gas that is trapped at every collision, and then either leaves or takes this step, on 15 sites a nm².", "collisions_per_site_and_s_at_10_Pa": [3400.0, 3100.0, 2900.0], "log10_chance_per_collision": {"rev-vdW-DF2": [-10.2, -9.5, -9.0], "r²SCAN+rVV10": [-9.9, -9.2, -8.8], "optB88-vdW": [-8.4, -8.0, -7.7], "RPBE": [-31.1, -26.8, -23.7], "range": [22.7, 18.8, 16.0], "range_without_RPBE": [1.8, 1.5, 1.3]}}}, "in_rev-vdW-DF2": {"apart": {"SiI3N(C(CH3)(NCH(CH3)2))(CH(CH3)2)*": "I to 1 Co (×2)", "iPr-amd*": "N to 1 Co; N to 1 Si", "SiI3*": "I to 1 Co; Si to 1 Co and 1 Si; I to 1 Si"}, "along_the_path": {"before": {"eV_against_the_top_on_the_structures_mesh": -0.84, "parting_N17–Si28_Å": 1.78, "bonded": "C to 1 Co; N to 1 Si"}, "top": {"eV_against_the_top_on_the_structures_mesh": 0.0, "parting_N17–Si28_Å": 2.93, "bonded": "H to 1 Co; N to 1 Si; I to 1 Co and 1 Si"}, "after": {"eV_against_the_top_on_the_structures_mesh": -1.31, "parting_N17–Si28_Å": 4.8, "bonded": "H to 1 Co; N to 1 Si; I to 1 Co (×2); I to 1 Si"}}, "at_the_top": {"bonds_to_the_slab_Å": {"H3–Co(s)": [1.83], "N6–Si(s)": [1.84], "I31–Co(s)": [2.69], "I31–Si(s)": [2.69]}, "own_bonds_Å": {"C1–C5": 1.5, "C5–N6": 1.39, "N6–C7": 1.5, "C7–C9": 1.53, "C7–C13": 1.53, "C5–N17": 1.3, "N17–C18": 1.47, "C18–C20": 1.54, "C18–C24": 1.52, "Si28–I29": 2.53, "Si28–I30": 2.54, "Si28–I31": 3.07}, "bader_charge_e": -0.98, "bader_charges_e": {"C1": -0.07, "C5": 1.0, "N6": -1.37, "C7": 0.32, "C9": 0.02, "C13": 0.02, "N17": -1.08, "C18": 0.35, "C20": 0.03, "C24": 0.03, "Si28": 0.85, "I29": -0.42, "I30": -0.43, "I31": -0.26}, "work_function_eV": {"clean": 5.1, "with_it": 5.13}, "d_band_centre_of_the_bonded_atoms_when_clean_eV": -1.15, "largest_move_of_a_slab_atom_Å": 0.27, "wavenumbers_cm-1": "28i 7 15 20 29 36 47 57 61 75 80 88 98 101 120 137 143 162 168 182 204 214 239 240 252 288 293 306 312 361 390 407 437 464 486 511 588 661 777 813 870 875 890 897 920 928 954 997 1014 1093 1101 1103 1126 1144 1149 1235 1264 1276 1277 1327 1331 1346 1350 1367 1372 1381 1403 1420 1421 1427 1429 1442 1446 1449 1459 1517 2522 2869 2877 2911 2930 2935 2942 2948 2971 2992 2992 2995 3009 3014 3022 3028 3050", "structure_Å": "C1 0.00 0.00 2.50; H2 -0.70 0.80 2.21; H3 0.18 -0.77 1.69; H4 -0.50 -0.60 3.28; C5 1.33 0.52 2.96; N6 2.31 0.71 1.99; C7 3.61 1.32 2.41; H8 4.13 1.48 1.44; C9 4.51 0.41 3.23; H10 4.64 -0.58 2.75; H11 5.51 0.88 3.31; H12 4.12 0.27 4.24; C13 3.46 2.70 3.06; H14 3.24 2.62 4.13; H15 2.64 3.28 2.59; H16 4.39 3.27 2.92; N17 1.60 0.79 4.21; C18 0.50 0.98 5.17; H19 -0.26 0.18 5.10; C20 -0.18 2.33 4.90; H21 -0.62 2.37 3.89; H22 0.55 3.14 4.98; H23 -0.98 2.50 5.63; C24 1.08 0.96 6.58; H25 0.29 1.13 7.33; H26 1.85 1.74 6.69; H27 1.56 -0.01 6.82; Si28 2.45 -1.87 5.07; I29 3.83 -2.50 7.10; I30 0.18 -2.93 5.52; I31 2.64 -2.95 2.21; Co(s) -0.24 -0.13 0.03; Si(s) 1.91 0.74 0.19; Co(s) 4.20 -3.19 0.03; Si(s) 2.05 -4.14 -0.13"}}, "notes": ["SiI3N(C(CH3)(NCH(CH3)2))(CH(CH3)2)* is taken as it lands from the gas, with no full bond from its Si to the slab. A form with one may be much lower, and may be the one in which it lands on another face.", "Whatever has over nine atoms other than H is in a wider cell than the rest. Each energy is taken against its own cell's clean slab.", "In RPBE the reactant lies above the free molecule at this structure, so that method's rates here mean little."], "run_times": ["a search for a fragment's poses with the learned potential PET-MAD (151 atoms): 2,513 s on 16 vCPUs (Intel Xeon).", "a search for a step's saddles with the learned potential PET-MAD (151 atoms): 9,545 s on 16 vCPUs (Intel Xeon).", "rev-vdW-DF2 search for a saddle and its ends in our DFT code, with the learned potential PET-MAD choosing the steps (151 atoms): 34,846 s on 16 vCPUs (Intel Xeon).", "rev-vdW-DF2 relaxation of a slab in our DFT code (120 atoms): 55 s on 16 vCPUs (AMD EPYC).", "rev-vdW-DF2 single point on a slab in our DFT code, with a search for lower electronic states, 3 runs (120 to 151 atoms): 70 to 864 s each on 16 vCPUs (AMD EPYC, Intel Xeon).", "r²SCAN+rVV10 single point on a slab in our DFT code, with a search for lower electronic states, 2 runs (120 to 151 atoms): 239 to 672 s each on 16 vCPUs (AMD EPYC, Intel Xeon).", "optB88-vdW single point on a slab in our DFT code, with a search for lower electronic states, 2 runs (120 to 151 atoms): 33 to 58 s each on 16 vCPUs (AMD EPYC).", "RPBE single point on a slab in our DFT code, with a search for lower electronic states, 2 runs (120 to 151 atoms): 34 to 49 s each on 16 vCPUs (AMD EPYC).", "searches for saddles and their ends with a learned potential, and not DFT (151 atoms): 55 s on one shared H100.", "rev-vdW-DF2 force constants of an adsorbate by finite differences in our DFT code, 6 runs (151 atoms): 824 to 2,545 s each on 16 vCPUs (AMD EPYC, Intel Xeon)."]}